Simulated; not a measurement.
{"formula": "YSc3Mg3", "space_group": "P6_3/m", "property": "magnetic ground state among collinear orders", "method": {"name": "r²SCAN", "program": "dft", "known_error": "On metals with no moment on V to Ni or in an f shell in our tests, it told rightly whether a magnet has a net moment or is an antiferromagnet in 4 of 7, gave moments to 7 of 18 that have no magnetic order, and made weak magnets' moments several times too large. Its competing phases and elements may have used any of our builds. Put on one zero, their energies agreed within 0.13 meV per atom in nine of ten, but about one magnetic run in fifty ended in another state."}, "notes": ["The moments are spins alone, and a site's is that within a sphere whose radius is about 0.4 of its atom's shortest bond.", "r²SCAN can give a metal moments that are too large, or that the real one lacks, and can choose the wrong order."], "caution": "Some of these results are doubtful; see the notes after them.", "values": {"magnetic_order": "antiferromagnetic", "kind_of_order_is_decided_in_this_method": false, "net_moment_μB_per_formula_unit": 0.0, "site_moments_μB": {"Y": [0.35, -0.35], "Sc": [0.41, -0.41], "Mg": [0.03, -0.03]}, "list_of_orders": [{"order": "parallel spins", "energy_meV_per_magnetic_atom": 0}, {"order": "the ground state's order (spins opposed in half of the Sc–Sc pairs at 3.25 Å and none at 3.28 Å)", "energy_meV_per_magnetic_atom": 0.0}, {"order": "spins opposed in all of the Sc–Sc pairs at 3.25 Å and none at 3.28 Å (0.2 μB on Sc)", "energy_meV_per_magnetic_atom": 8.7}, {"order": "spins opposed in 1/3 of the Sc–Sc pairs at 3.25 Å and 2/3 at 3.28 Å (0.2 μB on Y and 0.2 μB on Sc)", "energy_meV_per_magnetic_atom": 18.0}]}, "structure": {"cell": {"a": 8.77, "c": 5.29}, "sites": [["Y", "2c", "1/3", "2/3", 0.25], ["Sc", "6h", 0.0262, 0.2273, 0.25], ["Mg", "6h", 0.471, 0.3827, 0.25]], "relaxed_in": "r²SCAN", "starting_structure": "a calculated one from the Alexandria database"}, "ground_state": {"method": "r²SCAN", "program": "dft", "energy_above_hull_meV_per_atom": 64}, "notes_on_the_results": {"notes": ["By their coarse meshes of k-points, the list's energies can be several meV off.", "The magnetic order is undecided, since the lowest states are too close to rank with confidence. One of them has a net moment of 2.8 μB per formula unit, and the values are for another. Spins are opposed in half of the Sc–Sc pairs at 3.25 Å and in none at 3.27 Å. The spins form (001) layers 2.6 Å apart, two up and two down.", "This is the lowest state found from nine collinear starts. The list's distances and energies, per Y or Sc atom, are from rougher runs with fewer k-points, on the structure relaxed from parallel spins. With the two compared states relaxed and with the full k-points, this state lies 0.6 meV per Y or Sc atom below parallel spins. The list leaves out further states, from +19.0 up.", "In its magnetic order, a distortion shifts atoms by up to 0.02 Å, which is averaged out in the structure that is given."]}}